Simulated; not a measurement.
{"formula": "K4BeBi2", "space_group": "R-3m", "property": "spin–orbit splittings at the band edges", "method": {"name": "r²SCAN with spin–orbit coupling", "program": "dft", "known_error": "In our tests on 11 semiconductors with no atom heavier than tellurium, r²SCAN's split-off energies were typically 5% under the measured ones (in Carrier and Wei, arXiv:cond-mat/0403409), while its gaps are usually too narrow, and its spin splittings have had only one test against measurement (Sakano et al., arXiv:1205.3005)."}, "notes": ["The bands, and so the gap, were made self-consistent with spin–orbit coupling, with no atom moved.", "The crystal has an inversion, which with time reversal keeps every level twofold, so no band's spins are split.", "The remaining notes are on the crystal's structure and ground state.", "The ground state's two gaps alone don't show whether spin–orbit coupling has inverted the bands.", "Without spin–orbit coupling, the gap in r²SCAN+rVV10 of a compound of Pb, Bi or Po can be far wider than the real one, as it is in PbTe and Bi₂Te₃.", "With spin–orbit coupling a gap in r²SCAN+rVV10 is usually too narrow, unless the bands are inverted, so it needn't be nearer the real one than the gap without."], "caution": "Some of these results are doubtful; see the notes after them.", "structure": {"cell": {"a": 5.975, "c": 28.169}, "sites": [["K", "6c", 0, 0, 0.2087], ["K", "6c", 0, 0, 0.3718], ["Be", "3a", 0, 0, 0], ["Bi", "6c", 0, 0, 0.0829]], "relaxed_in": "r²SCAN+rVV10", "starting_structure": "a guess, made by putting other elements into another crystal's structure, and relaxing or resizing it with learned potentials"}, "values": {"r²SCAN_gap_without_the_coupling_eV": 1.01, "r²SCAN_gap_with_the_coupling_eV": 0.56, "valence_top_at": "Γ", "conduction_bottom_at": "Γ", "valence_spin_splitting_meV": 0, "valence_spin_splitting_coefficient_α_eV_Å": 0, "conduction_spin_splitting_meV": 0, "conduction_spin_splitting_coefficient_α_eV_Å": 0}, "ground_state": {"method": "r²SCAN+rVV10", "program": "dft", "energy_above_hull_meV_per_atom": 42, "magnetic_order": "none"}, "notes_on_the_results": {"notes": ["In so narrow a gap the coupling may have inverted the bands, which this calculation doesn't check.", "Without the coupling, neither edge is a threefold level that lies clear of the other bands, so no split-off energy is given.", "The remaining notes are on the crystal's structure and ground state.", "Another structure of this formula, one built by analogy with a form of K₄ZnBi₂, in space group C222_1, lies 5 meV per atom below the crystal."]}, "run_times": {"this_property": ["r²SCAN single point, 2 runs (7 atoms): 7 s (32 k-points) and 11 s (196 k-points) on 4 vCPUs (Intel Xeon).", "r²SCAN single point with band energies, 2 runs (7 atoms, 32 k-points): 7 s (bands at 9 k-points) and 12 s (bands at 39 k-points) on 4 vCPUs (Intel Xeon).", "r²SCAN+SOC single point with band energies (7 atoms, 32 k-points, with a search for the band edges over many further k-points): 5 s on 16 vCPUs (Intel Xeon).", "Together these used 3.8 vCPU-minutes."]}}